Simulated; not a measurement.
{"formula": "Sc2Al3Ge", "space_group": "R-3m", "property": "Bader charges", "method": {"name": "r²SCAN, with Bader's analysis of the density", "program": "our DFT code", "known_error": "In our tests on over 100 crystals, our DFT code's and VASP's mean charges of an element differed by 0.01 e in the median, and by about 0.3 e at most, in perchlorates, where our DFT code's match a calculation with all the electrons."}, "notes": ["A Bader charge is not an oxidation state: in a salt it's usually smaller, and in an alloy it also counts how the atoms share the space.", "Our own script averages the atoms' charges, and gives any maximum of the density on a bond between two like atoms of a non-metal or metalloid to those atoms.", "Electrons between the atoms, as in an electride, count as an atom's unless the density has a maximum there."], "values": {"mean_charges_e": {"Sc": 1.33, "Al": -0.13, "Ge": -2.28}, "mean_basin_volumes_Å3": {"Sc": 12.9, "Al": 17.4, "Ge": 27.9}}, "structure": {"cell": {"a": 5.31, "c": 12.982}, "sites": [["Sc", "6c", 0, 0, 0.3775], ["Al", "9d", 0.5, 0, 0.5], ["Ge", "3a", 0, 0, 0]], "relaxed_in": "r²SCAN", "starting_structure": "a calculated one from the Alexandria database"}, "ground_state": {"method": "r²SCAN", "program": "our DFT code", "energy_above_hull_meV_per_atom": 96, "magnetic_order": "none"}, "run_times": {"this_property": ["Our DFT code, r²SCAN single point with Bader charges (6 atoms, 1,024 k-points): 12 s on 4 vCPUs (AMD EPYC)."]}}